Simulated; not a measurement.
{"formula": "Y2WO6", "space_group": "P2_12_12_1", "property": "point defect", "of": {"defect": "interstitial W"}, "method": {"name": "HSE06 supercell at one k-point, with the atoms held where r²SCAN left them after a search in PBEsol, and corrected for its size", "program": "VASP 6.6.1, with our DFT code for the band gap and the permittivities, our DFT code for the search for higher spins, and pydefect 0.10.1 for the correction"}, "notes": ["Charges from +6 to 0 were calculated, in a supercell of 72 atoms whose images lie 10.4 Å apart. There, at one mean-value k-point, away from Γ, VASP relaxed 21 defect structures with PBEsol, and then, with r²SCAN, the best at each charge that the defect held. A relaxation stops, often at its first step in the second functional, once it is predicted to gain under 4 meV more in the first or 8 meV in the second, and that gain is counted. One that runs out of steps may have up to 50 meV left. The size correction (after Kumagai and Oba) uses a static permittivity of 16.9 to 19.6 by axis.", "In such a compound of W, HSE06's gap may be too wide as well as too narrow, and the levels' depths err with it.", "The remaining notes are on the crystal's structure and ground state.", "A real form can lie above another if it is made at high pressure or temperature. DFT can also misrank two forms, as r²SCAN puts rutile above anatase, and hcp Co above bcc.", "In a wide-gap oxide of Ti, V, Nb, Ta, Mo or W, the gap in r²SCAN is typically 0 to 15% below the measured edge of absorption, by our tests."], "caution": "Some of these results are doubtful; see the notes after them.", "structure": {"cell": {"a": 5.22, "b": 9.049, "c": 9.905}, "sites": [["Y", "4a", 0.0196, 0.103, 0.4656], ["Y", "4a", 0.0369, 0.2195, 0.8719], ["W", "4a", 0.0392, 0.495, 0.3471], ["O", "4a", 0.0827, 0.8439, 0.0307], ["O", "4a", 0.1749, 0.9528, 0.2965], ["O", "4a", 0.1831, 0.6374, 0.8194], ["O", "4a", 0.1932, 0.6392, 0.2365], ["O", "4a", 0.2307, 0.1129, 0.0679], ["O", "4a", 0.2525, 0.4102, 0.9936]], "relaxed_in": "r²SCAN", "starting_structure": "a measured one from the Crystallography Open Database"}, "values": {"host_band_gap_eV": 4.99, "stable_charges": [6, 5, 4, 2, 1, 0], "further_charges_may_be_stable": true, "transition_levels": [{"charges": "+6/+5", "above_valence_band_eV": null, "below_conduction_band_eV": null}, {"charges": "+5/+4", "above_valence_band_eV": null, "below_conduction_band_eV": null}, {"charges": "+4/+2", "above_valence_band_eV": null, "below_conduction_band_eV": null}, {"charges": "+2/+1", "above_valence_band_eV": 3.4, "below_conduction_band_eV": 1.58}, {"charges": "+1/0", "above_valence_band_eV": 4.11, "below_conduction_band_eV": 0.88}]}, "ground_state": {"method": "r²SCAN", "program": "our DFT code", "energy_above_hull_meV_per_atom": 16, "magnetic_order": "none"}, "notes_on_the_results": {"notes": ["From another starting structure this defect rearranged the whole cell, so a lower form exists, its energies are upper limits, and its levels may be wrong.", "VASP then ran HSE06 on seven of the defect's structures and on the perfect cell, with the atoms held. Those are the states that were stable in r²SCAN or might become so, with any other spin that lay lowest in PBEsol but that neither of the two could hold, and the hybrid hasn't tested any other charge. The valence-band top is the perfect cell's highest level, moved by r²SCAN's step from its k-point to the true top, and the gap of 5.0 eV is HSE06's by our DFT code. These values leave out spin–orbit coupling, which narrows the ground state's gap by 0.08 eV.", "As the Fermi level rises through the gap, the defect's charge goes from +6 to +5, then +4, then +2, then +1, then 0. (+2/+1) lies 3.40 eV above the valence-band top and 1.58 eV below the conduction-band bottom. (+1/0) lies 4.11 eV above the valence-band top and 0.88 eV below the conduction-band bottom. No negative state was found to be stable in the gap.", "At a charge of +4, with two unpaired electrons and 78% of the atoms' spin on one W, it has 6 O at 1.96 to 2.21 Å. At a charge of +5, with one unpaired electron and 80% of the atoms' spin on one W, it has 6 O at 1.91 to 2.10 Å. At a charge of +2, it has 6 O at 1.95 to 2.26 Å. At a charge of +6, it has 5 O at 1.80 to 1.95 Å. At a charge of +1, with one unpaired electron and 74% of the atoms' spin on one W, it has 6 O at 2.06 to 2.28 Å.", "Where a closed shell's last filled and first empty orbitals lay close in energy and were at least partly localised, our DFT code relaxed it in r²SCAN both without spin and as a triplet. For the charge of 0, where they lay 0.79 eV apart, the triplet lies 0.72 eV higher than the closed shell once the spread carriers have moved with the band edges (0.28 eV higher before). Our DFT code then ran HSE06 on both spins, each held at its own structure in r²SCAN. In HSE06 the triplet at 0 is 0.13 eV higher than the closed shell. That is too near for HSE06 to settle the spin. At the closed shell's structure instead, the triplet lies 0.86 eV higher than the closed shell. No state with opposed spins and no net moment was sought.", "At a charge of +2, HSE06 leaves a force of 0.7 eV/Å, net of any in the perfect cell, on an atom, so that state might gain up to some tenths of an eV by relaxing.", "At a charge of +6 at least one starting structure didn't settle, or rearranged the whole cell, and is left out. Where W has a partly filled d or f shell, its levels are less sure, since its structures and spins come from semilocal functionals, and a hybrid too can misplace such a shell. No run was made at a negative charge, since the search stops where PBEsol shows no level of the defect's own for more electrons, so such a state isn't ruled out. At a charge of +6 the correction for the cell's size is 3.8 eV. It takes the charge as a point, and hasn't been tested here at so high a charge, so what rests on that state is less sure than usual.", "Each charge's spin was chosen at a k-point that splits degenerate levels, and in PBEsol unless another came close there or a triplet was run as above, so a higher one may be the true one. Only its likeliest places were calculated, so a lower one may have been missed. Only the nearest neighbours are listed, so longer bonds may be left out.", "In r²SCAN another spin lay about as low at a charge of +4. The hybrid may not have been run with that spin, so such a charge may be more stable than it seems here.", "At one or more charges, the potentials at the distant atoms, on which the correction for the supercell's size is aligned, disagree among themselves. So that correction is unusually uncertain there, and the values that it's likeliest to spoil aren't given.", "The remaining notes are on the crystal's structure and ground state.", "The crystal lies 16 meV per atom above another structure of this formula, one from the Materials Project in space group P2/c."], "on_the_method": {"known_error": "This sort of defect wasn't checked systematically, but donors' levels deeper than 0.1 eV were 0.3 eV from measured ones on average, and anion vacancies' 0.5 eV."}}, "run_times": {"this_property": ["Our DFT code, r²SCAN single point (36 atoms, 24 k-points): 27 s on 4 vCPUs (AMD EPYC).", "Our DFT code, HSE06 single point with band energies (36 atoms, 12 k-points, bands at 3 k-points): 3.7 min on 16 vCPUs (AMD EPYC).", "Our DFT code, r²SCAN single point with band energies (36 atoms, 54 k-points, bands at 4 k-points): 15 s on 16 vCPUs (AMD EPYC).", "Our DFT code, r²SCAN DFPT Γ-point phonons, permittivity and Born charges with their ground state (36 atoms, 24 k-points, further k-points of its own for the field's response): 2.8 min on 16 vCPUs (AMD EPYC).", "pydefect, finite-size charge corrections, 32 runs: 2 s each on 4 vCPUs (AMD EPYC), summing to 64 s.", "Our DFT code, r²SCAN relaxation of a supercell's atoms, to compare its spins, 2 runs (73 atoms, 1 k-point): 48 s (2 steps) and 19 min (spin-polarised, 7 steps) on 4 vCPUs (Intel Xeon).", "Our DFT code, HSE06 single point of a supercell, to compare its spins, 3 runs (73 atoms, 1 k-point): from 2.4 min to 46 min (spin-polarised) on 4 vCPUs (Intel Xeon), summing to 57 min.", "Its runs, timed or not, include those on the perfect crystal, and the semilocal search for the defect's structures."]}}